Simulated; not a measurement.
{"formula": "Ba3As2P4O16", "space_group": "C2/c", "property": "point defect", "of": {"defect": "Se on As's site"}, "method": {"name": "HSE06 supercell at one k-point, with the atoms held where r²SCAN left them after a search in PBEsol, and corrected for its size", "program": "VASP 6.6.1, with our DFT code for the band gap and the permittivities, and pydefect 0.10.1 for the correction"}, "notes": ["Charges from +1 to −3 were calculated, in a supercell of 100 atoms whose images lie 11.2 Å apart. There, at one mean-value k-point, away from Γ, VASP relaxed 22 defect structures with PBEsol, and then, with r²SCAN, the best at each charge that the defect held. A relaxation stops, often at its first step in the second functional, once it is predicted to gain under 4 meV more in the first or 8 meV in the second, and that gain is counted. One that runs out of steps may have up to 50 meV left. The size correction (after Kumagai and Oba) uses a static permittivity of 7.0 to 10.0 by axis.", "Only the nearest neighbours are listed, so longer bonds may be left out.", "The remaining notes are on the crystal's structure and ground state.", "The gap in r²SCAN is typically 20 to 30% too narrow, by our tests."], "caution": "Some of these results are doubtful; see the notes after them.", "structure": {"cell": {"a": 20.761, "b": 8.51, "c": 8.934, "beta": 107.73}, "sites": [["Ba", "4e", 0, 0.0321, 0.25], ["Ba", "8f", 0.2125, 0.0695, 0.7742], ["As", "8f", 0.0946, 0.4818, 0.6779], ["P", "8f", 0.1185, 0.2011, 0.0099], ["P", "8f", 0.1413, 0.3057, 0.4436], ["O", "8f", 0.0657, 0.2972, 0.3834], ["O", "8f", 0.0838, 0.07, 0.072], ["O", "8f", 0.0844, 0.3641, 0.0389], ["O", "8f", 0.1027, 0.1924, 0.8319], ["O", "8f", 0.163, 0.381, 0.6169], ["O", "8f", 0.1647, 0.4337, 0.339], ["O", "8f", 0.1823, 0.1588, 0.4561], ["O", "8f", 0.1945, 0.2054, 0.0928]], "relaxed_in": "r²SCAN", "starting_structure": "a guess, made by putting other elements into another crystal's structure, and relaxing or resizing it with learned potentials"}, "values": {"host_band_gap_eV": 6.17, "stable_charges": null, "transition_levels": [{"charges": "+1/-1", "above_valence_band_eV": 2.67, "below_conduction_band_eV": 3.5}, {"charges": "-1/-3", "above_valence_band_eV": null, "below_conduction_band_eV": null}]}, "ground_state": {"method": "r²SCAN", "program": "our DFT code", "energy_above_hull_meV_per_atom": 0, "magnetic_order": "none"}, "notes_on_the_results": {"notes": ["VASP then ran HSE06 on five of the defect's structures and on the perfect cell, with the atoms held. Those are the states that were stable in r²SCAN or might become so, and the hybrid hasn't tested any other charge. The valence-band top is the perfect cell's highest level, moved by r²SCAN's step from its k-point to the true top, and the gap of 6.2 eV is HSE06's by our DFT code.", "The study in r²SCAN has these doubts. At a charge of −3, but for the move of the conduction-band bottom to HSE06's, electrons are bound hardly more deeply than in the perfect crystal, if at all, and may lie on the host. So that charge isn't counted. Whether a charge more negative than −1 is stable isn't known, since that turns on an energy that this method can't give. The hybrid ran only on its structures, so a level beside a charge of −3 isn't settled here either.", "As the Fermi level rises through the gap, the defect's charge seems to go from +1 to −1, then −3. (+1/−1) lies 2.67 eV above the valence-band top and 3.50 eV below the conduction-band bottom. It takes more than one electron at once, but there the charge 0 lies 0.10 eV higher, so near that a negative U isn't shown. (−1/−3) isn't settled, and came out 3.70 eV above the valence-band top and 2.47 eV below the conduction-band bottom. It takes more than one electron at once (negative U), and there the charge −2 lies 0.37 eV higher.", "Counting from the valence-band top, the study from r²SCAN's energies, in the same gap, has (+1/−1) at 2.64 eV; (−1/−3) at 3.67 eV. Not all of that study's levels are settled.", "At a charge of +1, it has 3 O at 1.73 to 1.80 Å, where As had 3 O at 1.77 to 1.88 Å. At a charge of −1, it has 3 O at 1.80 to 2.11 Å, where As had 3 O at 1.77 to 1.88 Å (of which 2 O are now 3.13 Å away), and lies 0.7 Å off the site, and 6 O atoms have moved 0.8 to 1.0 Å off their sites. At a charge of −3, it has 1 O at 1.85 Å, where As had 3 O at 1.77 to 1.88 Å (of which 2 O are now 3.31 to 3.79 Å away), and lies 1.9 Å off the site.", "At a charge of +1, HSE06 leaves a force of 0.8 eV/Å, net of any in the perfect cell, on an atom, so that state might gain up to some tenths of an eV by relaxing.", "HSE06 often makes so wide a gap too narrow, by a few tenths of an eV or, in the widest, by over 2 eV, so levels may lie further from one edge or both than is given, and one just inside the true gap may be missed."], "on_the_method": {"known_error": "Twenty donors' levels were 0.13 eV from measured ones on average, but the eight deeper than 0.1 eV were 0.3 off and the worst 1.2."}}, "run_times": {"this_property": ["Our DFT code, r²SCAN single point (50 atoms, 15 k-points): 16 s on 16 vCPUs (Intel Xeon).", "Our DFT code, HSE06 single point with band energies (50 atoms, 9 k-points, bands at 3 k-points): 8.6 min on 16 vCPUs (Intel Xeon).", "Our DFT code, r²SCAN single point with band energies (50 atoms, 36 k-points, bands at 4 k-points): 11 s on 16 vCPUs (AMD EPYC).", "Our DFT code, r²SCAN DFPT Γ-point phonons, permittivity and Born charges with their ground state (50 atoms, 15 k-points, further k-points of its own for the field's response): 4.7 min on 16 vCPUs (Intel Xeon).", "pydefect, finite-size charge corrections, 27 runs: 2 to 3 s each on 4 vCPUs (AMD EPYC), summing to 69 s.", "Its runs, timed or not, include those on the perfect crystal, and the semilocal search for the defect's structures."]}}